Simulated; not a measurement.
{"formula": "NiPS", "space_group": "P2_13", "property": "a calculation that gave no result", "of": {"calculation": "the vibrations' shifts with pressure"}, "method": {"name": "the vibrations' shifts with pressure, for the crystal as relaxed in r²SCAN", "program": "dft"}, "notes": ["The remaining notes are on the crystal's structure and ground state.", "A real form can lie above another if it is made at high pressure or temperature. DFT can also misrank two forms, as r²SCAN puts rutile above anatase, and hcp Co above bcc."], "caution": "The crystal's structure or ground state is in some doubt; see the notes after the results.", "structure": {"cell": {"a": 5.54}, "sites": [["Ni", "4a", 0.0056, 0.0056, 0.0056], ["P", "4a", 0.611, 0.611, 0.611], ["S", "4a", 0.3887, 0.3887, 0.3887]], "relaxed_in": "r²SCAN", "starting_structure": "a measured one from the Crystallography Open Database"}, "ground_state": {"method": "r²SCAN", "program": "dft", "energy_above_hull_meV_per_atom": 32, "magnetic_order": "ferromagnetic", "kind_of_order_is_decided_in_this_method": false}, "notes_on_the_results": {"notes": ["The force constants of the relaxed, squeezed and stretched cells couldn't all be had. The electrons, or their response, did not reach self-consistency.", "The remaining notes are on the crystal's structure and ground state.", "The crystal lies 32 meV per atom above another structure of this formula, one built by analogy with a form of PdPS, in space group Pbcn.", "The magnetic order is undecided, since the lowest states are too close to rank with confidence. DFT often gives a metal weak moments that the real one lacks, so this one's may not be real."]}, "run_times": {"this_calculation": ["r²SCAN relaxation in a fixed cell, 4 runs (12 atoms, 9×9×9 k-mesh, spin-polarised): from 21 s (3 steps) to 68 s (4 steps) on 16 vCPUs, summing to 2.6 min.", "r²SCAN finite-difference Γ-point phonons with their ground state, with its SCF unconverged, 2 runs (12 atoms, 9×9×9 k-mesh, spin-polarised): 2.7 to 5.7 min each on 16 vCPUs (AMD EPYC).", "Together these used 2.9 vCPU-hours."]}}